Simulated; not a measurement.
{"formula": "CrSnSe3", "space_group": "R-3", "property": "magnetic ordering temperature, exchange couplings and magnons", "method": {"name": "r²SCAN+rVV10 fit to collinear orders' energies, with a classical Monte Carlo", "program": "The DFT code and UppASD 6.0.2", "known_error": "On insulators in our tests, it came within a quarter of the measured ordering temperature for 8 of 17, and was mostly too high."}, "notes": ["The couplings are from the energies of collinear orders, with the relaxed crystal held. 13 runs were made, in cells of up to 20 atoms. The k-meshes have 48 to 98 points.", "The Curie–Weiss temperature is much rougher than an ordering temperature, and can have the wrong sign where couplings compete.", "A coupling's neighbours are the number of such pairs that an atom of its first site has, on average.", "With the same couplings, quantum spins S would have mean-field and Curie–Weiss temperatures (S + 1)/S times as large as these classical ones.", "For Cr, Mn, Fe and Ni, r²SCAN's couplings are about 1.2 to 2.2 times too strong (judging by Alaei et al., arXiv:2504.15764). Classical spins order too low, which partly hides that in the temperature.", "The values leave out spin–orbit coupling.", "The remaining notes are on the crystal's structure and ground state.", "Without a U, the gap in r²SCAN+rVV10 of a compound with moments on an open d shell can be several times too narrow.", "r²SCAN+rVV10 can choose the wrong magnetic order, or give one to a crystal that really has none."], "caution": "The crystal's structure or ground state is in some doubt; see the notes after the results.", "structure": {"cell": {"a": 6.547, "c": 19.295}, "sites": [["Cr", "6c", 0, 0, 0.1656], ["Sn", "6c", 0, 0, 0.4301], ["Se", "18f", 0.0039, 0.3922, 0.4165]], "relaxed_in": "r²SCAN+rVV10", "starting_structure": "a guess, made by putting other elements into a structure that a learned potential had relaxed, and scaling its cell"}, "values": {"curie_temperature_K": 151, "mean_field_temperature_K": 235, "curie_weiss_temperature_K": 235, "model_keeps_the_order": true, "magnon_bandwidth_meV": 78, "spin_wave_stiffness_meV_Å2": 134, "exchange_stiffness_pJ_per_m": 1.4, "mean_spins_with_what_they_induce_μB": {"Cr": 3.0}, "chief_couplings": [{"pair": "Cr–Cr", "distance_Å": 3.78, "neighbours": 3, "J_meV": 17.0}, {"pair": "Cr–Cr", "distance_Å": 6.39, "neighbours": 1, "J_meV": 1.2}, {"pair": "Cr–Cr", "distance_Å": 6.55, "neighbours": 6, "J_meV": 0.12}, {"pair": "Cr–Cr", "distance_Å": 7.46, "neighbours": 6, "J_meV": 0.9}, {"pair": "Cr–Cr", "distance_Å": 7.5, "neighbours": 3, "J_meV": 0.1}, {"pair": "Cr–Cr", "distance_Å": 7.56, "neighbours": 3, "J_meV": 0.7}]}, "ground_state": {"method": "r²SCAN+rVV10", "program": "dft", "energy_above_hull_meV_per_atom": 108, "magnetic_order": "ferromagnetic"}, "notes_on_the_results": {"notes": ["They are fitted to E = −Σ J e·e over pairs of unit vectors, so a positive J favours parallel spins. There are 6 couplings, out to 7.6 Å, which take in those of longer bonds. The fit misses the energies by 0.01 meV per spin, where those energies span 59 meV per spin.", "All of one atom's couplings add up to: Cr +60.7 meV.", "In the model this order is stable against every small turn, so no spiral, canting or other order lies lower.", "The magnons are from linear spin-wave theory without anisotropy. Their stiffness is the geometric mean of three principal values that run from 95 to 160 meV Å².", "The remaining notes are on the crystal's structure and ground state.", "The gap depends on the magnetic order: on the k-points of the final runs in r²SCAN+rVV10, an order with opposed spins at +6.7 meV per Cr has a gap about 0.3 eV wider than the given order's."]}, "run_times": {"this_property": ["r²SCAN+rVV10 single point, 2 runs (10 atoms, 98 k-points, spin-polarised): 18 to 28 s each on 4 vCPUs (AMD EPYC).", "r²SCAN+rVV10 single point, 11 runs (20 atoms, spin-polarised): from 10 s (49 k-points) to 45 s (48 k-points) on 16 vCPUs (AMD EPYC), summing to 3.5 min.", "UppASD, classical Heisenberg Monte Carlo temperature scan with the model's ground state and spin waves (2 spins and 22 couplings per cell, supercells of some thousands of spins): 22 s on 16 vCPUs (AMD EPYC).", "Together these used 66 vCPU-minutes."]}}